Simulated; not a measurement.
{"formula": "Ag2Ni(BO3)2", "space_group": "C2/m", "property": "relaxed structure and formation energy", "method": {"name": "r²SCAN+U (U = 2.4 eV on Ni)", "program": "dft", "known_error": "On oxides and halides with a U in our tests, it missed measured formation enthalpies by 0.03 eV per atom and volumes by 1% on average. Its competing phases and elements may have used any of our builds. Put on one zero, their energies agreed within 0.13 meV per atom in nine of ten, but about one magnetic run in fifty ended in another state."}, "notes": ["The hull is built from a list of measured and predicted phases of these elements, in the same method. Most of those were relaxed by a learned potential and then loosely by DFT, which in a few left the potential's cell as it was.", "The energies of the metals with a U, and of O₂, F₂ and Cl₂, each have a shift that is fitted to measured formation enthalpies.", "A label such as O1 counts that element's sites, in the structure's order.", "The formation energy is relative to fcc Ag, Ni's fitted energy, α-rhombohedral B and O₂'s fitted energy.", "Our list of phases has no other structure of this formula, so none was compared.", "Its gap is called direct or indirect in the zone of the magnetic cell, which is twice as large as the crystal's primitive cell and folds its bands.", "In our tests on oxides of divalent Mn or Ni, the gap in r²SCAN with a U was mostly too narrow, by up to 1.8 eV.", "r²SCAN+U can choose the wrong magnetic order, or give one to a crystal that really has none."], "caution": "Some of these results are doubtful; see the notes after them.", "values": {"formation_energy_eV_per_atom": -1.399, "energy_above_hull_meV_per_atom": 143, "band_gap_eV": 0.25, "gap_is_direct": false, "least_direct_gap_eV": 0.41, "density_g_per_cm3": 5.55, "volume_Å3_per_atom": 10.66, "magnetic_order": "antiferromagnetic", "kind_of_order_is_decided_in_this_method": true, "net_moment_μB_per_formula_unit": 0.0, "dimensions_of_bonding": 3, "is_polar": false, "nearest_neighbours_Å": {"B–O": 1.34, "Ni–O": 2.02, "Ag–O": 2.36}, "neighbours": {"Ag": "9 O at 2.36 to 2.80 Å, 4 B (1 at 2.76, 1 at 2.99 and 2 at 3.04 Å) and 1 Ag at 3.16 Å [2 more B at 3.62 Å]", "Ni": "6 O (2 at 2.02 and 4 at 2.04 Å) [NiO₆ octahedron, angles 84 to 96°]", "B": "3 O (1 at 1.34 and 2 at 1.37 Å) and 4 Ag (1 at 2.76, 1 at 2.99 and 2 at 3.04 Å)", "O1": "1 B at 1.34 Å, 1 Ni at 2.02 Å (B–O–Ni 169°) and 3 Ag (2 at 2.70 and 1 at 2.80 Å)", "O2": "1 B at 1.37 Å, 1 Ni at 2.04 Å (B–O–Ni 126°) and 3 Ag (1 at 2.36, 1 at 2.60 and 1 at 2.67 Å)"}, "shortest_distances_of_other_pairs_Å": {"Ag–Ni": 3.28}, "lowest_mixture_of_other_formulas": [{"formula": "AgB2O4", "space_group": "I-42d", "share_of_atoms": 0.636, "formation_energy_eV_per_atom": -1.988, "structure_is_by_analogy": true}, {"formula": "AgNiO2", "space_group": "P6_3/mmc", "share_of_atoms": 0.364, "formation_energy_eV_per_atom": -0.76, "structure_is_from": "the Materials Project"}], "energy_above_that_mixture_meV_per_atom": 143}, "structure": {"cell": {"a": 8.589, "b": 5.08, "c": 6.161, "beta": 119.29}, "sites": [["Ag", "4i", 0.2089, 0, 0.6752], ["Ni", "2a", 0, 0, 0], ["B", "4i", 0.4414, 0, 0.2281], ["O", "4i", 0.2686, 0, 0.1645], ["O", "8j", 0.0348, 0.2693, 0.2668]], "relaxed_in": "r²SCAN+U (U = 2.4 eV on Ni)", "before_relaxation": {"source": "a calculated one from the Open Quantum Materials Database", "space_group": "C2/m", "cell": {"a": 8.501, "b": 5.078, "c": 5.884, "beta": 117.99}, "sites": [["Ag", "4i", 0.2069, 0, 0.6779], ["Ni", "2a", 0, 0, 0], ["B", "4i", 0.4425, 0, 0.2294], ["O", "4i", 0.2671, 0, 0.1514], ["O", "8j", 0.0388, 0.2698, 0.2743]]}}, "notes_on_the_results": {"notes": ["DFT reaches this structure both by itself and after a learned potential has taken the relaxation's first steps. No distortion of lower symmetry was looked for, except any that an order of spins or orbitals brings, so the crystal may be unstable against one.", "Through its 9 O, Ag shares faces with 1 Ag and 1 Ni, edges with 4 Ag, 3 Ni and 3 B, and corners with 6 Ag and 3 B. Through its 6 O, Ni shares faces with 2 Ag, edges with 6 Ag, and corners with 6 B. Through its 3 O, B shares edges with 3 Ag, and corners with 3 Ag and 3 Ni.", "Occupations of the d shells' natural orbitals, out of 1 for each spin, with U = 2.4 eV on Ni: Ni, majority 1.00 × 3, 0.99 × 2 and minority 1.00, 0.97, 0.96, 0.14, 0.13.", "The electrons with a U may settle in several states, and this is the lowest that a search found in this cell."]}, "run_times": {"relaxation_and_ground_state": ["The learned potential PET-OMat, first guess at the structure, which DFT may not use (11 atoms): 9 s on 4 vCPUs (AMD EPYC).", "r²SCAN+U single point, 12 runs: from 9 s (11 atoms, 160 k-points, light settings) to 18 s (11 atoms, 180 k-points, spin-polarised, light settings) on 4 vCPUs (AMD EPYC), summing to 2.8 min.", "r²SCAN+U single point, 12 runs: from 8 s (22 atoms, 90 k-points, spin-polarised, light settings) to 50 s (44 atoms, 60 k-points, spin-polarised, light settings) on 16 vCPUs (AMD EPYC), summing to 3.2 min.", "r²SCAN+U search for the lowest filling of the orbitals, 3 runs (spin-polarised, light settings): from 16 s (11 atoms, 3×3×3 k-mesh) to 18 s (22 atoms, 15 k-points) on 4 vCPUs (AMD EPYC), summing to 51 s.", "r²SCAN+U relaxation, 4 runs (11 atoms): from 8 s (360 k-points, 2 steps) to 34 s (320 k-points, spin-polarised, 8 steps) on 16 vCPUs (AMD EPYC), summing to 68 s.", "r²SCAN+U single point with band energies, 2 runs (22 atoms, 180 k-points, spin-polarised): 14 s (bands at 10 k-points) and 39 s (bands at 152 k-points) on 16 vCPUs (AMD EPYC).", "Together these used 99 vCPU-minutes."]}}